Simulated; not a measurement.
{"formula": "Sc3CuIn2", "space_group": "P4/mmm", "property": "orbital make-up of the electronic states", "method": {"name": "r²SCAN, with Löwdin's projections of the states", "program": "our DFT code", "known_error": "In our tests on 61 crystals, our DFT code and VASP agreed within 0.05 eV on a centre and 1 point on a share nine times in ten, but another choice of orbitals often changes a share by 10 to 60% of itself, and typically moves a centre by 0.1 eV, or by 0.3 for an early metal's d and 0.7 for a metal's p."}, "notes": ["Our DFT code projects the states on free atoms' orbitals, made orthogonal by Löwdin's method, and our own script averages over energy, so counts and shares are approximate.", "A shell's centre is the mean energy of the middle 80% of its filled states, over all its element's atoms, and its marks are the means around their 10% and 90% points. Its count includes its share of the bonds, so a formally empty shell has one too.", "Energies are from the Fermi level, and states are counted down to −12 eV, or −17 for Sc 3d, In 5s and In 5p. A shell may have gaps between its marks, so its centre is a mean and needn't be a level. Weight in a distant band can pull a mark far out, and the centre too.", "Densities of states are of both spins, and are converged to about 5%, except beside narrow peaks and in dips. Those at the Fermi level are averaged over about 0.1 eV, so beside a steep edge they take in its tail.", "The rest of the states lies in shells that aren't named, such as most elements' outer s, or in no orbital, as between the atoms. Most metals' empty p shells aren't projected on, so their neighbours' counts and shares take in part of that weight.", "The d shell of Sc is wide enough to take in part of the neighbours' states, so its weight in the filled states and at the Fermi level can be too high.", "These states are calculated without spin–orbit coupling, which would split In 5p.", "The remaining notes are on the crystal's structure and ground state.", "r²SCAN can give a metal moments that are too large, or that the real one lacks, and can choose the wrong order."], "values": {"filled_shells": {"Sc 3d": {"electrons_per_atom": 1.9, "centre_eV": -1.75, "lower_mark_eV": -4.6, "upper_mark_eV": -0.3}, "Cu 3d": {"electrons_per_atom": 9.7, "centre_eV": -3.4, "lower_mark_eV": -3.8, "upper_mark_eV": -2.8}, "In 5s": {"electrons_per_atom": 1.2, "centre_eV": -6.01, "lower_mark_eV": -8.1, "upper_mark_eV": -2.9}, "In 5p": {"electrons_per_atom": 2.5, "centre_eV": -2.58, "lower_mark_eV": -6.2, "upper_mark_eV": -0.8}}, "states_at_the_fermi_level_per_eV_per_atom": 0.55, "mean_states_per_eV_per_atom_in_ranges_from_the_fermi_level": {"−1.5 to 0 eV": 0.58, "−0.3 to 0 eV": 0.54, "0 to 0.3 eV": 0.76, "0 to 1.5 eV": 0.99}, "shares_at_the_fermi_level_percent": {"Sc 3d": 74, "In 5p": 12, "Cu 3d": 4, "In 5s": 1, "the rest": 9}, "states_at_the_fermi_level_per_eV_per_atom_of_its_element": {"Sc 3d": 0.81, "Cu 3d": 0.12, "In 5s": 0.022, "In 5p": 0.2}}, "structure": {"cell": {"a": 3.292, "c": 11.38}, "sites": [["Sc", "1a", 0, 0, 0], ["Sc", "2g", 0, 0, 0.363], ["Cu", "1d", 0.5, 0.5, 0.5], ["In", "2h", 0.5, 0.5, 0.1822]], "relaxed_in": "r²SCAN", "starting_structure": "a calculated one from the Alexandria database"}, "ground_state": {"method": "r²SCAN", "program": "our DFT code", "energy_above_hull_meV_per_atom": 22, "magnetic_order": "antiferromagnetic"}, "notes_on_the_results": {"notes": ["Within 1.5 eV of the Fermi level the density of states, per eV and atom and averaged over about 0.1 eV, is highest (1.54) at +1.35 eV. Within 1.5 eV of the Fermi level it is lowest (0.43) at −0.40 eV."]}, "run_times": {"this_property": ["Our DFT code, r²SCAN single point with density of states (12 atoms, 363 k-points, 1,200-point k-mesh for the density of states, spin-polarised): 43 s on 16 vCPUs (AMD EPYC)."]}}